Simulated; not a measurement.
{"formula": "Sc2SbTe", "space_group": "P4/mmm", "property": "Mössbauer parameters", "of": {"nucleus": "121Sb"}, "method": {"name": "r²SCAN+rVV10", "program": "dft", "known_error": "In our tests its isomer shifts missed 16 measured ones by 0.5 mm/s on average, and its quadrupole couplings missed 83 measured ones of various elements, three of them Sb's, by 10% in the median."}, "notes": ["The parameters are for atoms at rest. Velocities are for the γ ray of 37.13 keV. The coupling is eQVzz, for the ground level's tabulated quadrupole moment Q of −543 mb (Stone, IAEA, INDC(NDS)-0833, 2021).", "The isomer shift is against InSb, from the density at the nucleus by a straight line that is fitted to the measured shifts of 16 sites. In our tests that line put InSb itself at +0.47 mm/s, and not at zero. How well it ranks similar crystals hasn't been tested.", "Spin–orbit coupling is left out, which can move the gradients at and beside Sb and Te. In our tests it moved some heavy elements' by next to nothing, and Bi's in Bi₂Se₃ by over half."], "caution": "The crystal's structure or ground state is in some doubt; see the notes after the results.", "structure": {"cell": {"a": 4.141, "c": 5.853}, "sites": [["Sc", "1a", 0, 0, 0], ["Sc", "1d", 0.5, 0.5, 0.5], ["Sb", "1b", 0, 0, 0.5], ["Te", "1c", 0.5, 0.5, 0]], "relaxed_in": "r²SCAN+rVV10", "starting_structure": "a calculated one from the Alexandria database"}, "values": {"sites": {"Sb": {"isomer_shift_mm_per_s": 1.55, "quadrupole_coupling_mm_per_s": null}}}, "ground_state": {"method": "r²SCAN+rVV10", "program": "dft", "energy_above_hull_meV_per_atom": 40, "magnetic_order": "none"}, "notes_on_the_results": {"notes": ["At Sb the calculation gives a quadrupole coupling eQVzz of −0.06 mm/s, from Vzz = +0.142 along c (towards a neighbouring Sc) and η = 0 (a coarser mesh of k-points changes it by 0.07 mm/s), with Vzz in 10²¹ V/m². The mesh changes the quadrupole coupling by more than its size, so it isn't given as a value.", "By Löwdin's projections, Sb's valence shell holds 1.60 s and 4.15 p electrons, of which the p orbital along the axis of Vzz holds 1.39 electrons, and the two across it 1.38 each on average. These counts move charge from anions to cations, so they compare only between sites with like neighbours, and to about 0.03 electron. In our tests an imbalance of under 0.2 electron followed the gradient poorly. In a few test crystals an s electron was worth about −19 mm/s of shift, and a p electron +1.", "The remaining notes are on the crystal's structure and ground state.", "The crystal lies 40 meV per atom above another structure of this formula, one built by analogy with a form of Sc₂CTe, in space group P6_3/mmc."]}, "run_times": {"this_property": ["r²SCAN+rVV10 single point with electric field gradients, 2 runs (4 atoms): 9 s (3,920 k-points) and 15 s (10,108 k-points) on 16 vCPUs (AMD EPYC).", "r²SCAN+rVV10 single point (4 atoms, 2,048 k-points): 17 s on 4 vCPUs (AMD EPYC).", "Together these used 7.5 vCPU-minutes."]}}